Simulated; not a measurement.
{"formula": "Y5Ru19P12", "space_group": "P-62m", "property": "plasma frequency and Fermi velocity", "method": {"name": "r²SCAN", "program": "The DFT code and BoltzTraP2 26.3.1", "known_error": "In our tests on 28 metals, its plasma frequencies missed the measured ones by 13% in the median and were mostly too high, most of all in the magnets Fe and FeSn, at 1.7 and 2.6 times the measured."}, "notes": ["BoltzTraP2 interpolated the bands from 120 irreducible k-points. The sums over the Fermi surface are at 300 K, without spin–orbit coupling. The plasma frequency is Drude's, unscreened. All electrons are taken to have one mean free path λ, which isn't calculated. Correlations that make electrons heavier are left out."], "values": {"plasma_frequency_eV": 2.04, "rms_fermi_velocity_1e5_m_per_s": 2.4, "resistivity_times_mean_free_path_1e-16_ohm_m2": 30.3, "lowest_plasma_frequency_eV": 1.29, "highest_plasma_frequency_eV": 3.02, "resistivity_times_mean_free_path_along_best_axis_1e-16_ohm_m2": 14.0, "resistivity_times_mean_free_path_along_worst_axis_1e-16_ohm_m2": 71.8}, "structure": {"cell": {"a": 12.448, "c": 3.964}, "sites": [["Y", "2c", "1/3", "2/3", 0], ["Y", "3g", 0.1837, 0, 0.5], ["Ru", "1a", 0, 0, 0], ["Ru", "3f", 0.5547, 0, 0], ["Ru", "3g", 0.7169, 0, 0.5], ["Ru", "6j", 0.185, 0.8075, 0], ["Ru", "6k", 0.1255, 0.4923, 0.5], ["P", "3f", 0.3733, 0, 0], ["P", "3f", 0.8149, 0, 0], ["P", "6k", 0.1716, 0.6945, 0.5]], "relaxed_in": "r²SCAN", "starting_structure": "a calculated one from the Materials Project"}, "ground_state": {"method": "r²SCAN", "program": "dft", "energy_above_hull_meV_per_atom": 0, "magnetic_order": "none"}, "notes_on_the_results": {"notes": ["The plasma frequency is 1.29 eV in the ab plane and 3.02 along c, with a root mean square of 2.04. On their own k-mesh, these sums have 0.41 states per eV and atom at the Fermi level.", "The resistivity times λ is 71.8 × 10⁻¹⁶ Ω m² in the ab plane and 14.0 along c, with a harmonic mean of 30.3."]}, "run_times": {"this_property": ["r²SCAN single point with band energies, 5 runs (36 atoms, 160 k-points): from 41 s (bands at 28 k-points) to 3.4 min (bands at 320 k-points) on 16 vCPUs (AMD EPYC), summing to 10 min.", "BoltzTraP2, band interpolation and Boltzmann transport, 3 runs (36 atoms, 17 bands): from 3 s (28 irreducible k-points) to 4 s (120 irreducible k-points) on 4 vCPUs (AMD EPYC), summing to 11 s.", "Together these used 2.8 vCPU-hours."]}}